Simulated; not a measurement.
{"what": "Decomposition of Mo(CH2CHCHCH2)3 in the gas", "formula": "MoC12H18", "about": "The first step by which one uncharged molecule falls into two, in the gas, which competes with atomic layer deposition. Routes of several steps, chains of radicals, reactions between molecules and those on surfaces weren't searched, and any of them can be far faster. The molecule is a precursor, a co-reactant or a possible by-product of a cycle that deposits a conductor, and may never have been made. Formulas show which atoms are joined, and no multiple bonds.", "method": {"program": "The DFT code, in Gaussian basis sets, with all electrons and scalar relativity (X2C), but for the values that are marked as in plane waves.", "search": "The learned potential OrbMol-v2 searched each species' shapes, conformers and spins. It also ranked the breaking of every bond outside a ring, and the usual eliminations, in which an atom or group moves through a ring of up to six to another that then leaves. It sought the saddles of up to six with low products. DFT followed the loss of each ligand from a metal, and what the potential found likeliest of the rest. Retro-ene steps, those that break two bonds of a ring, and most within one alkyl group weren't searched.", "structures": "The lowest few forms of each low spin, and the saddles, were relaxed in PBE0-D3(BJ), which also gave the harmonic vibrations. That used x2c-TZVPPall on C and H, and the energies' basis on other atoms.", "energies": "Single points on those structures, each with a search for lower electronic states, in x2c-TZVPPall (quadruple zeta from K on) with added diffuse functions, and with no counterpoise correction. Open shells are unrestricted, and so is a singlet where that lowers it. Each species has the spin that is lowest in ωB97M-V, which is the main method, and a saddle has the molecule's. ωB97M(2) is a double hybrid, which can fail badly for a partly filled d shell.", "CCSD(T)": "On restricted Hartree–Fock orbitals, in x2c-TZVPPall, plus MP2's change on going to x2c-QZVPPall with added diffuse functions. Hf to Hg instead have cc-pwCVTZ-PP and cc-pwCVQZ-PP, with core potentials. The valence is correlated, with any shells just under it. It isn't extrapolated to a complete basis.", "plane_waves": "Four functionals that are used on metals' surfaces are shown for comparison, and enter no rate. They are PAW single points on the same structures and spins, with 10 Å or more between periodic images, and cutoffs centred on 510 or 570 eV. RPBE has no dispersion, and optB88-vdW is close kin to rev-vdW-DF2, so their agreement shows little.", "thermal_terms": "An ideal gas of rigid rotors with unscaled harmonic vibrations, in one conformer. The entropy of modes under about 100 cm⁻¹ is damped by Grimme's formula. All the methods share these terms, and the spin–orbit shift.", "charges_and_bond_orders": "Intrinsic charges come from the DFT code's own form of intrinsic atomic orbitals, and bond orders are Wiberg–Mayer indices in similar orbitals.", "rates": "A channel with a saddle has transition-state theory's rate, with no tunnelling. One without is a rough ceiling, as no path was calculated: the equilibrium constant, times the rate at which its products would rejoin at every collision of hard spheres 5 Å across. That ceiling and kT/h cap every channel. A barrier to rejoining, a change of spin or the need to line up can make the real rate lower by powers of ten. Each is then slowed to 100 Pa of N2 by Lindemann and Hinshelwood's formula, with strong collisions and harmonic states. They're forward rates alone, and an error of 10 kJ/mol changes one 8-fold at 300 °C. The shared entropies' error can be tenfold too, and isn't in the spread."}, "check_against_measurements": "On 25 measured binding enthalpies of neutral ligands (mostly CO on transition metals, and amines and ethers on group 13), ωB97M-V is off by a mean of 13 kJ/mol (12%), and misses the marks that were set beforehand. Those had too few cases like this molecule's fastest channel to check it. Against 5 measured rates of silanes' and aluminium alkyls' eliminations at high pressure, the rates were off by a mean factor of 18.1 in ωB97M-V, 19.8 in PBE0-D3(BJ) and 86.0 in r²SCAN-D4. As free-energy barriers, in ωB97M-V, 8 differences between them of over 0.2 eV (0.68 on average) were 29% off, and 100% had the right sign. So ωB97M-V missed our pass mark (tenfold, with differences under 50% off and 85% right in sign). No transition metal's rate was checked, nor the slowing at low pressure.", "searched": {"starts_of_the_molecule": 50, "channels_ranked_by_the_learned_potential": 3, "saddles_sought": 0, "saddles_that_it_found": 0}, "doubts": ["Some of these results are doubtful; see the notes after them."], "channels": [{"reaction": "Mo(CH2CHCHCH2)3 → Mo(CH2CHCHCH2)2 + CH2CHCHCH2", "how": "a ligand leaves the metal", "products_less_the_molecule": {"enthalpy_at_298_K_kJ_per_mol": {"ωB97M-V": 153.8, "PBE0-D3(BJ)": 157.4, "r²SCAN-D4": 157.7, "ωB97M(2)": 204.7, "CCSD(T)": 186.0}, "agreement": "They agree on its sign, and span 51 kJ/mol, or 33% of ωB97M-V's.", "the_same_in_plane_waves": {"rev-vdW-DF2": 182.9, "r²SCAN+rVV10": 166.6, "optB88-vdW": 173.4, "RPBE": 78.4}, "spin–orbit_shift_within_those_kJ_per_mol (self-consistent two-component PBE0's)": -0.3, "PBE0-D3(BJ)_entropy_at_298_K_and_1_bar_J_per_mol_K": 226}, "spin": "Reaching the products' lowest spins needs a change of spin, whose crossing wasn't calculated.", "ceiling_on_the_forward_rate_at_300_°C": {"log10_per_s_in_100_Pa_of_N2": {"ωB97M-V": 6.0, "PBE0-D3(BJ)": 5.9, "r²SCAN-D4": 5.9, "ωB97M(2)": 2.9, "CCSD(T)": 4.5}, "in_ωB97M-V": {"at_high_pressure": {"log10_per_s": 7.5, "Arrhenius_energy_kJ_per_mol": 150, "log10_of_the_prefactor_per_s": 21.2}, "log10_of_the_share_of_10_Pa_of_this_reactant_that_this_step_alone_would_split_at_equilibrium": 0.0}}}], "these_channels_together": {"conditions": "10 Pa of the vapour in 100 Pa of N2. In ωB97M-V at 300 °C the fastest is Mo(CH2CHCHCH2)3 → Mo(CH2CHCHCH2)2 + CH2CHCHCH2, which has only a ceiling. It's for single molecules, with no oligomer counted.", "fastest_of_them_at_300_°C": "the same in every method", "log10_of_the_ceiling_on_the_forward_rate_per_s": {"100 °C": {"ωB97M-V": 0.1, "PBE0-D3(BJ)": -0.4, "r²SCAN-D4": -0.5, "ωB97M(2)": -7.0, "CCSD(T)": -4.4}, "200 °C": {"ωB97M-V": 4.3, "PBE0-D3(BJ)": 4.0, "r²SCAN-D4": 4.0, "ωB97M(2)": -1.0, "CCSD(T)": 1.0}, "300 °C": {"ωB97M-V": 6.0, "PBE0-D3(BJ)": 5.9, "r²SCAN-D4": 5.9, "ωB97M(2)": 2.9, "CCSD(T)": 4.5}, "400 °C": {"ωB97M-V": 6.5, "PBE0-D3(BJ)": 6.5, "r²SCAN-D4": 6.5, "ωB97M(2)": 5.4, "CCSD(T)": 6.1}}, "spread_across_methods_in_powers_of_ten": {"100 °C": 7.1, "200 °C": 5.4, "300 °C": 3.1, "400 °C": 1.1}, "°C_at_which_the_ceiling_on_the_forward_rate_reaches_0.01_per_s": {"ωB97M-V": 65, "PBE0-D3(BJ)": 75, "r²SCAN-D4": 75, "ωB97M(2)": 180, "CCSD(T)": 140}, "°C_at_which_Mo(CH2CHCHCH2)3 → Mo(CH2CHCHCH2)2 + CH2CHCHCH2_alone_would_split_1%_of_10_Pa_of_its_reactant_at_equilibrium": {"ωB97M-V": 135, "PBE0-D3(BJ)": 140, "r²SCAN-D4": 145, "ωB97M(2)": 265, "CCSD(T)": 220}}, "species": [{"species": "Mo(CH2CHCHCH2)3", "spin_in_ωB97M-V": "singlet", "spins_relaxed_in_DFT": ["singlet"], "in_PBE0-D3(BJ)": {"ligands": [{"ligand": "CH2CHCHCH2", "count": 1, "distances_Å": {"Mo–C": [2.224, 2.224, 2.338, 2.338]}, "summed_bond_order": 1.84, "intrinsic_charge_e": -0.29}, {"ligand": "CH2CHCHCH2", "count": 2, "distances_Å": {"Mo–C": [2.257, 2.26, 2.312, 2.371]}, "summed_bond_order": 1.65, "intrinsic_charge_e": -0.27}], "centre's_charge_e": {"intrinsic": 0.84, "Bader": 1.33}, "dipole_moment_D": 0.48, "highest_filled_level_eV": -5.43, "orbital_gap_eV": 4.52, "zero_point_energy_kJ_per_mol": 697.9, "entropy_at_298_K_J_per_mol_K": 454, "atoms_Å": "Mo 0.000 0.000 0.000; C -1.468 -1.658 0.750; H -1.830 -2.094 -0.174; H -2.229 -1.471 1.497; C -0.146 -1.898 1.148; H 0.159 -1.744 2.177; C 0.848 -2.051 0.140; H 0.617 -2.619 -0.754; C 1.980 -1.227 0.191; H 2.365 -0.914 1.155; H 2.717 -1.276 -0.601; C 0.892 1.306 -1.766; H 1.903 1.685 -1.712; H 0.121 2.058 -1.875; C 0.696 -0.005 -2.204; H 1.544 -0.623 -2.477; C -0.581 -0.598 -2.100; H -0.727 -1.638 -2.364; C -1.598 0.239 -1.576; H -1.659 1.266 -1.920; H -2.564 -0.201 -1.360; C -1.430 1.723 0.777; H -2.498 1.664 0.620; H -0.948 2.596 0.356; C -0.880 1.042 1.866; H -1.515 0.466 2.528; C 0.522 0.933 1.991; H 0.957 0.342 2.787; C 1.274 1.584 0.982; H 2.346 1.429 0.959; H 0.976 2.578 0.666"}}, {"species": "Mo(CH2CHCHCH2)2", "spin_in_ωB97M-V": "triplet", "spins_relaxed_in_DFT": ["singlet", "triplet", "quintet"], "other_low_spins'_electronic_energies_over_it_kJ_per_mol": {"singlet": {"ωB97M-V": 14.5, "PBE0-D3(BJ)": 21.0, "r²SCAN-D4": 21.0, "ωB97M(2)": 0.9}}, "in_PBE0-D3(BJ)": {"ligands": [{"ligand": "CH2CHCHCH2", "count": 2, "distances_Å": {"Mo–C": [2.242, 2.244, 2.265, 2.266]}, "summed_bond_order": 1.89, "intrinsic_charge_e": -0.42}], "centre's_charge_e": {"intrinsic": 0.83, "Bader": 1.19}, "atoms_Å": "Mo 0.000 0.000 0.000; C 0.353 1.656 1.471; H 1.132 1.622 2.220; H -0.644 1.816 1.875; C 0.690 2.149 0.190; H 1.721 2.401 -0.036; C -0.206 2.072 -0.894; H 0.194 2.269 -1.883; C -1.490 1.497 -0.760; H -2.073 1.347 -1.658; H -2.086 1.692 0.129; C 0.337 -1.421 1.704; H -0.663 -1.511 2.122; H 1.113 -1.282 2.444; C 0.673 -2.102 0.512; H 1.703 -2.393 0.332; C -0.218 -2.180 -0.575; H 0.183 -2.525 -1.522; C -1.498 -1.581 -0.533; H -2.076 -1.559 -1.447; H -2.099 -1.637 0.372"}}, {"species": "CH2CHCHCH2", "spin_in_ωB97M-V": "singlet", "in_PBE0-D3(BJ)": {"bond_lengths_Å": {"C–H": [1.08, 1.09], "C–C": [1.33, 1.45]}, "atoms_Å": "C 0.000 0.000 0.000; H -0.513 0.907 0.292; H 0.937 0.111 -0.536; C -0.493 -1.204 0.284; H -1.434 -1.285 0.823; C 0.150 -2.450 -0.082; H 1.091 -2.369 -0.620; C -0.343 -3.654 0.203; H -1.278 -3.766 0.740; H 0.170 -4.561 -0.090"}}], "relaxed_again_in_plane_waves": {"method": "From the same search, relaxed in rev-vdW-DF2 with the spin held, and with vibrations by finite differences. Its entropy is harmonic, at 1 bar, with softer modes raised to 50 cm⁻¹.", "species": [{"species": "Mo(CH2CHCHCH2)3", "in_rev-vdW-DF2": {"spin": "singlet", "entropy_at_298_K_J_per_mol_K": 461, "wavenumbers_cm⁻¹_(imaginary_as_negative)": "71 96 180 200 202 207 277 291 300 309 319 346 364 381 400 404 434 478 482 507 518 544 642 654 708 715 733 746 768 772 834 838 848 854 859 860 884 909 912 913 921 939 940 945 952 955 1044 1044 1052 1054 1164 1165 1180 1194 1206 1211 1217 1300 1363 1364 1418 1435 1437 1454 1466 1469 1485 1486 1494 3011 3011 3030 3030 3039 3045 3048 3049 3060 3061 3073 3073 3097 3098 3112 3113 3128 3129"}}]}, "notes_on_the_results": {"doubts": ["The fastest channel, Mo(CH2CHCHCH2)3 → Mo(CH2CHCHCH2)2 + CH2CHCHCH2, needs a change of spin, so its real rate may be lower by many powers of ten.", "ωB97M-V's energy of Mo(CH2CHCHCH2)3 → Mo(CH2CHCHCH2)2 + CH2CHCHCH2 is 32 kJ/mol below CCSD(T)'s 198 (both electronic), so the main value is unsure.", "The energy of Mo(CH2CHCHCH2)3 → Mo(CH2CHCHCH2)2 + CH2CHCHCH2 by ωB97M(2) lies 47 kJ/mol outside the other functionals' 165 to 169 (all electronic). Either side may be wrong.", "In ωB97M-V the singlet of Mo(CH2CHCHCH2)2 is only 14 kJ/mol higher, which is too little to be sure of its spin."]}, "run_times": ["search over shapes, conformers and spins, with the learned potential OrbMol-v2 (31 atoms): 267 s on 16 vCPUs (AMD EPYC).", "rev-vdW-DF2 relaxations and vibrations in plane waves, in the DFT code (31 atoms): 1,196 s on 16 vCPUs (AMD EPYC).", "single points in four functionals in plane waves, in the DFT code, 2 runs (31 atoms): 105 to 146 s each on 16 vCPUs (AMD EPYC).", "PBE0-D3(BJ) relaxations and vibrations, in the DFT code (31 atoms): 248 s on 16 vCPUs (AMD EPYC).", "single points in four functionals, with PBE0's charges and bond orders, in the DFT code (31 atoms): 219 s on 16 vCPUs (AMD EPYC).", "survey of the ways to fall apart, with the learned potential OrbMol-v2 (31 atoms): 79 s on 16 vCPUs (AMD EPYC).", "PBE0 single points without and with spin–orbit coupling, in the DFT code (31 atoms): 26 s on 16 vCPUs (AMD EPYC).", "CCSD(T) in a triple-zeta basis, and MP2 in a quadruple-zeta one, in the DFT code, 2 runs (21 to 31 atoms): 80 to 84 s each on one H200.", "search over shapes, conformers and spins, with the learned potential OrbMol-v2, 2 runs (10 to 21 atoms): 17 to 214 s each on 4 vCPUs (AMD EPYC, Intel Xeon).", "PBE0-D3(BJ) relaxations and vibrations, in the DFT code (21 atoms): 1,078 s on 8 vCPUs (AMD EPYC).", "single points in four functionals, with PBE0's charges and bond orders, in the DFT code, 2 runs (21 atoms): 325 to 798 s each on 8 vCPUs (AMD EPYC).", "PBE0 single points without and with spin–orbit coupling, in the DFT code (21 atoms): 118 s on 8 vCPUs (AMD EPYC).", "single points in four functionals in plane waves, in the DFT code, 2 runs (10 to 21 atoms): 114 to 127 s each on 8 vCPUs (AMD EPYC).", "PBE0-D3(BJ) relaxations and vibrations, in the DFT code (10 atoms): 16 s on 4 vCPUs (AMD EPYC).", "single points in four functionals, with PBE0's charges and bond orders, in the DFT code (10 atoms): 21 s on 4 vCPUs (AMD EPYC).", "PBE0 single points without and with spin–orbit coupling, in the DFT code (10 atoms): 5 s on 4 vCPUs (AMD EPYC).", "CCSD(T) in a triple-zeta basis, and MP2 in a quadruple-zeta one, in the DFT code (10 atoms): 15 s on 8 vCPUs (AMD EPYC)."]}